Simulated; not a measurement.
{"formula": "Cs3Ru2OCl10", "space_group": "I4/mmm", "property": "relaxed structure and formation energy", "method": {"name": "r²SCAN+rVV10", "program": "dft"}, "notes": ["A learned potential took the relaxation's first steps, and DFT finished it. No distortion of lower symmetry was looked for, except any that an order of spins or orbitals brings, so the crystal may be unstable against one.", "The hull is built from a list of measured and predicted phases of these elements, in the same method. Most of those were relaxed by a learned potential and then loosely by DFT, which in a few left the potential's cell as it was.", "In our tests the cohesive energies of 22 transition metals missed by 0.4 eV per atom on average, and a compound carries its elements' errors in proportion.", "The states at the Fermi level are averaged over about 0.1 eV.", "A label such as Cs1 counts that element's sites, in the structure's order.", "The formation energy is relative to bcc Cs, hcp Ru, O₂ molecules and Cl₂ molecules.", "Our list of phases has no other structure of this formula, so none was compared.", "Without a U, r²SCAN+rVV10 can turn an insulating oxide or halide with moments into a metal.", "The calculation leaves out spin–orbit coupling, which is strong on Ru, and can change or remove the moments, and with them the order and any gap.", "r²SCAN+rVV10 can give a metal moments that are too large, or that the real one lacks, and can choose the wrong order."], "caution": "Some of these results are doubtful; see the notes after them.", "structure": {"cell": {"a": 7.335, "c": 17.205}, "sites": [["Cs", "2a", 0, 0, 0], ["Cs", "4d", 0, 0.5, 0.25], ["Ru", "4e", 0, 0, 0.3948], ["O", "2b", 0, 0, 0.5], ["Cl", "4e", 0, 0, 0.2581], ["Cl", "16m", 0.2256, 0.2256, 0.3893]], "relaxed_in": "r²SCAN+rVV10", "before_relaxation": {"source": "a calculated one, made by putting other elements into a structure from the Materials Project or the Crystallography Open Database and relaxing it with the learned potential PET-OMat", "space_group": "I4/mmm", "cell": {"a": 7.618, "c": 17.782}, "sites": [["Cs", "2a", 0, 0, 0], ["Cs", "4d", 0, 0.5, 0.25], ["Ru", "4e", 0, 0, 0.3993], ["O", "2b", 0, 0, 0.5], ["Cl", "4e", 0, 0, 0.266], ["Cl", "16m", 0.2189, 0.2189, 0.3916]]}}, "values": {"formation_energy_eV_per_atom": -1.476, "energy_above_hull_meV_per_atom": 17, "cohesive_energy_eV_per_atom": 3.46, "band_gap_eV": 0.0, "states_at_fermi_level_per_eV_per_atom": 0.48, "unenhanced_sommerfeld_coefficient_mJ_per_K2_per_mol_of_atoms": 1.14, "density_g_per_cm3": 3.48, "volume_Å3_per_atom": 28.93, "magnetic_order": "antiferromagnetic", "kind_of_order_is_decided_in_this_method": true, "net_moment_μB_per_formula_unit": 0.0, "dimensions_of_bonding": 3, "is_polar": false, "nearest_neighbours_Å": {"Ru–O": 1.81, "Ru–Cl": 2.34, "Cs–Cl": 3.42}, "neighbours": {"Cs1": "8 Cl at 3.42 Å [CsCl₈ cube]", "Cs2": "12 Cl (8 at 3.54 and 4 at 3.67 Å) [CsCl₁₂ cuboctahedron]", "Ru": "1 O at 1.81 Å and 5 Cl (4 at 2.34 and 1 at 2.35 Å) [RuOCl₅ octahedron]", "O": "2 Ru at 1.81 Å (180° apart)", "Cl1": "1 Ru at 2.35 Å and 4 Cs at 3.67 Å", "Cl2": "1 Ru at 2.34 Å and 3 Cs (1 at 3.42 and 2 at 3.54 Å)"}, "shortest_distances_of_other_pairs_Å": {"Ru–Ru": 3.62}, "lowest_mixture_of_other_formulas": [{"formula": "Cs2RuCl6", "space_group": "Fm-3m", "share_of_atoms": 0.844, "formation_energy_eV_per_atom": -1.617, "structure_is_by_analogy": true}, {"formula": "RuO2", "space_group": "P4_2/mnm", "share_of_atoms": 0.094, "formation_energy_eV_per_atom": -1.236, "structure_is_from": "the Materials Project"}, {"formula": "Cl2", "space_group": "Cmce", "share_of_atoms": 0.062, "formation_energy_eV_per_atom": -0.207, "structure_is_from": "the Materials Project"}], "energy_above_that_mixture_meV_per_atom": 17}, "notes_on_the_results": {"notes": ["Through its 1 O and 5 Cl, Ru shares a corner with 1 Ru (Ru–O–Ru 180°). That count leaves out Cs.", "The Ru ions lie on a symmetry axis and, by a rough count from the net moment, may have their d level partly filled. Uniform strains that split it led to no clearly lower state, but no run started from a Jahn–Teller distortion that alternates from ion to ion. So r²SCAN+rVV10 could have missed a gap that needs such a distortion, or an order of the orbitals or charges.", "Its Fermi level lies about 0.2 eV above a gap of about 0.7 eV, with 1 electron between them for every 16 atoms, and about 0.1 eV below a gap of about 0.6 eV, with 1 hole between them for every 16 atoms."], "on_the_method": {"known_error": "On compounds with a large volume per atom in our tests, it missed measured formation enthalpies by 0.06 eV per atom and volumes by 1.7% on average. Its competing phases and elements may have used any of our builds. Put on one zero, their energies agreed within 0.13 meV per atom in nine of ten, but about one magnetic run in fifty ended in another state."}}, "run_times": {"relaxation_and_ground_state": ["The learned potential PET-MAD, first guess at the structure, which DFT may not use (16 atoms): 13 s on 4 vCPUs (Intel Xeon).", "r²SCAN+rVV10 single point, 3 runs (16 atoms): from 9 s (75 k-points, light settings) to 30 s (3×3×3 k-mesh, spin-polarised) on 4 vCPUs, summing to 53 s.", "r²SCAN+rVV10 single point, 21 runs (spin-polarised): from 4 s (16 atoms, 64 k-points, light settings) to 28 s (32 atoms, 32 k-points, light settings) on 16 vCPUs, summing to 4.7 min.", "r²SCAN+rVV10 relaxation, 10 runs (16 atoms, spin-polarised): from 12 s to 63 s (both of those: 75 k-points, 6 steps) on 16 vCPUs, summing to 5.3 min.", "r²SCAN+rVV10 single point with band energies (16 atoms, 200 k-points, bands at 60 k-points, spin-polarised): 32 s on 16 vCPUs (AMD EPYC).", "Together these used 2.9 vCPU-hours."]}}